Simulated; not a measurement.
{"formula": "Sb2Se3", "space_group": "Pnma", "property": "point defect", "of": {"defect": "O on Se's site", "site": ["Se", "4c", 0.2403, 0.25, 0.2336]}, "method": {"name": "r²SCAN+rVV10 supercell at one k-point, searched from several starting structures in PBEsol, corrected for its size, and set against HSE06's band edges", "program": "VASP 6.6.1, with our DFT code for the band edges and the permittivity, and pydefect 0.10.1 for the correction"}, "notes": ["Charges from +2 to −2 were calculated, in a supercell of 60 atoms whose images lie 11.5 Å apart. There, at one mean-value k-point, away from Γ, VASP relaxed 19 defect structures with PBEsol, and then, with r²SCAN+rVV10, the best at each charge that the defect held. A relaxation stops, often at its first step in the second functional, once it is predicted to gain under 4 meV more in the first or 8 meV in the second, and that gain is counted. One that runs out of steps may have up to 50 meV left. The size correction (after Kumagai and Oba) uses a static permittivity of 11.5 to 16.3 by axis. Of three sites it is on the one that is lowest at a charge of 0, by 0.51 and 0.56 eV in PBEsol. Its other charges were started only there, and on another site its levels may differ.", "O₂ is taken as no richer than at 1000 K and 1 bar, and all else is at 0 K.", "The remaining notes are on the crystal's structure and ground state.", "A crystal with this formula and space group has been made, but this one began from another, predicted structure, and needn't have the same arrangement of atoms.", "Without spin–orbit coupling, a narrow gap in r²SCAN+rVV10 of a compound of Sb, Te, Hg or Tl can be too wide as well as too narrow."], "caution": "Some of these results are doubtful; see the notes after them.", "structure": {"cell": {"a": 12.557, "b": 3.818, "c": 12.446}, "sites": [["Sb", "4c", 0.0339, 0.25, 0.2383], ["Sb", "4c", 0.2453, 0.25, 0.442], ["Se", "4c", 0.1109, 0.25, 0.961], ["Se", "4c", 0.2403, 0.25, 0.2336], ["Se", "4c", 0.485, 0.25, 0.8837]], "relaxed_in": "r²SCAN+rVV10", "starting_structure": "a calculated one from the Alexandria database"}, "values": {"host_band_gap_eV": 0.89, "stable_charges": [0], "transition_levels": [], "formation_energy_with_fermi_level_at_valence_band_top_eV": {"0": 0.43, "-1": 2.03, "-2": 2.82}, "formation_energy_with_fermi_level_in_mid_gap_eV": 0.43, "growth_for_these_energies": {"favours_the_defect": "most", "chemical_potentials_from_elements_at_0_K_eV": {"O": -2.42, "Se": -0.26}, "in_equilibrium_with": ["the phases into which the crystal would decompose, in its place", "solid SbSe₂ (structure by analogy)", "solid Sb₈Se₉ (structure by analogy)", "solid Sb₂OSe₂ (structure by analogy)"]}}, "ground_state": {"method": "r²SCAN+rVV10", "program": "our DFT code", "energy_above_hull_meV_per_atom": 67, "magnetic_order": "none"}, "notes_on_the_results": {"notes": ["The perfect crystal gains by a distortion that a defect or a carrier set off in another calculation, so it is probably unstable at 0 K, and these numbers are for the undistorted form.", "Aligned by the mean electrostatic potential, HSE06's valence-band top lies 0.15 eV below r²SCAN+rVV10's, and its conduction-band bottom 0.17 eV above r²SCAN+rVV10's, whose gap is 0.56 eV with the supercell's settings. These values leave out spin–orbit coupling, which narrows the ground state's gap by 0.07 eV. Unless it is said below, a deep level stays put while those edges move, so its depth changes by that edge's shift.", "The defect is neutral at every Fermi level, with no level in the gap. No negative state was found to be stable in the gap (though the crossing (0/−2) lies only 0.31 eV inside the conduction band).", "At a charge of 0, it has 2 Sb at 1.98 Å, where Se had 2 Sb at 2.59 Å, and lies 1.0 Å off the site.", "At a charge of −2 it or the atoms near it can rearrange, but the best such structure that was found misses being stable by 0.62 eV where it comes nearest: it has 2 Sb at 1.97 Å, where Se had 2 Sb at 2.59 Å, and lies 1.0 Å off the site.", "These energies put the crystal 17 meV per atom above its competing phases of other formulas, which is within the functional's error, so it is taken as level with them, which narrows the chemical potentials' range or fixes them.", "At a charge of −2 at least one starting structure didn't settle, or rearranged the whole cell, and is left out.", "With the Fermi level at the valence-band top, the formation energy is 2.04 eV at a charge of +2 and 2.40 eV at +1. By these runs those charges are never stable, and in a larger cell the defect may not keep them.", "At a charge of −1, where it isn't stable, the last carriers may be the band's own, which only so small a cell holds near the defect. An electron that might trap itself beside it wasn't sought. Only the nearest neighbours are listed, so longer bonds may be left out.", "The remaining notes are on the crystal's structure and ground state.", "The crystal lies 67 meV per atom above another structure of this formula, a measured one (COD 1537807) in space group Pnma too but with its atoms arranged differently."], "on_the_method": {"known_error": "This sort of defect wasn't checked systematically, but donors' levels deeper than 0.1 eV were 0.4 eV from measured ones on average, and anion vacancies' 0.6 eV; formation energies were 0.5 eV off for Schottky and Frenkel pairs, nearly all in halides, and a like calculation of neutral oxygen vacancies was 0.8 eV off."}}, "run_times": {"this_property": ["Our DFT code, r²SCAN single point (20 atoms, 20 k-points): 20 s on 4 vCPUs (AMD EPYC).", "Our DFT code, r²SCAN single point (20 atoms, 90 k-points): 13 s on 16 vCPUs (AMD EPYC).", "Our DFT code, r²SCAN single point with band energies (20 atoms, 40 k-points, bands at 74 k-points): 32 s on 16 vCPUs (AMD EPYC).", "Our DFT code, r²SCAN single point with band energies, 2 runs (20 atoms, bands at 4 k-points): 17 s (32 k-points) and 30 s (40 k-points) on 4 vCPUs (AMD EPYC).", "Our DFT code, HSE06 single point with band energies (20 atoms, 32 k-points, bands at 1 k-point): 3.0 min on 32 vCPUs (AMD EPYC).", "Our DFT code, r²SCAN DFPT Γ-point phonons, permittivity and Born charges with their ground state (20 atoms, 90 k-points, further k-points of its own for the field's response): 4.6 min on 16 vCPUs (Intel Xeon).", "pydefect, finite-size charge corrections, 17 runs: 2 to 4 s each on 4 vCPUs, summing to 38 s.", "Its runs, timed or not, include those on the perfect crystal, and any on an element, but not those behind its hull of competing phases."]}}